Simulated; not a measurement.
{"formula": "MgAl8", "space_group": "I4/mmm", "property": "Bader charges", "method": {"name": "r²SCAN, with Bader's analysis of the density", "program": "our DFT code", "known_error": "In our tests on over 100 crystals, our DFT code's and VASP's mean charges of an element differed by 0.01 e in the median, and by about 0.3 e at most, in perchlorates, where our DFT code's match a calculation with all the electrons."}, "notes": ["Sites are numbered by element in the order of the structure's list, and are given only where an element's atoms differ by 0.05 e or more.", "A Bader charge is not an oxidation state: in a salt it's usually smaller, and in an alloy it also counts how the atoms share the space.", "Our own script averages the atoms' charges, and gives any maximum of the density on a bond between two like atoms of a non-metal or metalloid to those atoms.", "Electrons between the atoms, as in an electride, count as an atom's unless the density has a maximum there."], "structure": {"cell": {"a": 8.591, "c": 4.031}, "sites": [["Mg", "2a", 0, 0, 0], ["Al", "8h", 0.3305, 0.3305, 0], ["Al", "8i", 0.3355, 0, 0]], "relaxed_in": "r²SCAN", "starting_structure": "a calculated one from the Alexandria database"}, "values": {"mean_charges_e": {"Mg": 1.54, "Al": -0.19}, "charges_of_unlike_sites_e": {"Al1": -0.22, "Al2": -0.16}, "mean_basin_volumes_Å3": {"Mg": 5.8, "Al": 17.9}}, "ground_state": {"method": "r²SCAN", "program": "our DFT code", "energy_above_hull_meV_per_atom": 24, "magnetic_order": "none"}, "run_times": {"this_property": ["Our DFT code, r²SCAN single point with Bader charges (9 atoms, 648 k-points): 11 s on 4 vCPUs (AMD EPYC)."]}}